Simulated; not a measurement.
{"formula": "La3MgZn2", "space_group": "P4/mmm", "property": "optical response and colour of a metal", "method": {"name": "r²SCAN", "program": "dft", "known_error": "In our tests on 21 metals, its reflectance near 633 nm missed the measured one by 4 percentage points in the median, but by 19 to 28 in copper, TiN and AuAl₂, and in an earlier test by 38 in VN."}, "notes": ["The spectrum is that of independent particles, without local fields or spin–orbit coupling. The free electrons' damping isn't calculated, but taken as 0.1 eV. The transitions between bands are smeared by 0.1 eV, and their lifetimes, which would smooth peaks and dips, are left out.", "A reflectance is a flat surface's at normal incidence, and the colour is that of its mirror reflection in daylight. They and ε are means over polarisations. The film is free-standing and has that mean ε, and the sunlight is AM1.5G. The sphere is far smaller than the wavelength, and a value for a range is a mean over photon energy. The dip is the lowest clear local minimum from 390 to 750 nm, and its place is only rough.", "r²SCAN misplaces the f levels of La, so the transitions from or to them are unreliable.", "The lowest plasmon is taken as the first energy at which ε₁ rises through zero with an ε₂ under 2, or under 5 if that zero is sharp. The strongest peak of energy loss can lie far higher. Over 8 eV ε₁ often grazes zero, so the plasmon can be many eV wide, and another zero could have counted. Its energy hasn't been tested against measurement."], "structure": {"cell": {"a": 3.805, "c": 11.623}, "sites": [["La", "1a", 0, 0, 0], ["La", "2g", 0, 0, 0.3106], ["Mg", "1d", 0.5, 0.5, 0.5], ["Zn", "2h", 0.5, 0.5, 0.1612]], "relaxed_in": "r²SCAN", "starting_structure": "a calculated one from the Alexandria database"}, "values": {"unscreened_plasma_energy_of_free_electrons_eV": 3.38, "least_unscreened_plasma_energy_over_polarisations_eV": 3.29, "polarisation_of_plasmon_and_onset": "none, as they are those of the mean ε", "lowest_plasmon_eV": 11.31, "interband_onset_eV": null, "reflectance_percent": {"450 nm": 62, "550 nm": 60, "633 nm": 60, "650 nm": 60}, "permittivity_at_633_nm": {"ε1": -5.8, "ε2": 21}, "dip_in_reflectance": {"wavelength_nm": 540, "reflectance_percent": 59}, "interband_ε2": {"0.5 eV": 63, "0.75 eV": 33, "1 eV": 33, "1.25 eV": 36, "1.5 eV": 30, "2 eV": 21, "3 eV": 8.2, "5 eV": 6.1}, "plasmonic_quality_−ε1/ε2_at_633_nm": 0.28, "colour_CIELAB": {"L*": 82, "a*": 0, "b*": -1, "C*": 1}, "sunlight_absorbed_by_an_opaque_piece_percent": 37, "daylight_through_a_10_nm_film_percent": 23, "width_of_hyperbolic_range_eV": 0.0, "absorption_of_a_small_sphere_in_water_um2_per_um3": {"400 to 700 nm": 19, "700 to 1350 nm": 4.6}, "mean_interband_ε2_from_800_to_2500_nm": 36}, "ground_state": {"method": "r²SCAN", "program": "dft", "energy_above_hull_meV_per_atom": 1, "magnetic_order": "none"}, "notes_on_the_results": {"notes": ["The free electrons' plasma energy is 3.38 eV (3.4 across c and 3.3 along c). The mean ε₁ first rises through zero at 0.90 eV, but with an ε₂ of 34 that is too damped to count as a plasmon. The lowest zero that is sharp, or has little loss, is the plasmon at 11.31 eV. By axis, the lowest plasmons are: 4.86 eV (a zero at 0.95 eV is too damped) across c and none under 8 eV (a zero at 0.82 eV is too damped) along c.", "Up to 8 eV, the mean ε₂ of the transitions between bands has a local peak of 6.7 at 5.1 eV. It is already over 1 at 0.3 eV, the lowest energy that is looked at, so no onset is given. A clear window, in which it stays under 1 just above the plasmon, is looked for only where the plasmon lies under 5 eV.", "At 633 nm, depending on the polarisation, it reflects 59% across c and 63% along c, a contrast of 4 points.", "Between 0.5 and 5 eV, a small sphere of it in water absorbs with its most prominent peak at 4.68 eV, where its cross-section for each volume is 95 μm² per μm³ and ε is −1.8 + 4.0i for the polarisation that absorbs most. The sphere's plasmon needs ε₁ near −3.5 and a small ε₂.", "From 4.87 eV to 5.05 eV, ε₁ is negative for one polarisation and positive for another, and that is the widest of several such stretches. But to count as hyperbolic it has to be larger in size than ε₂ in both, and no such range is 0.05 eV wide. Within that stretch it comes nearest at 4.98 eV, where ε is 0.48 + 5.4i across c and −0.56 + 6.7i along c."]}, "run_times": {"this_property": ["r²SCAN single point with independent-particle optics (6 atoms, 384 k-points, 192-point k-mesh for the optics, 119 bands, k·p interpolation between the k-points): 58 s on 4 vCPUs (AMD EPYC)."]}}